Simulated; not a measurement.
{"formula": "RuSbS", "space_group": "P2_1/c", "property": "point defect", "of": {"defect": "Ru vacancy"}, "method": {"name": "r²SCAN supercell at one k-point, searched from several starting structures in PBEsol, corrected for its size, and set against HSE06's band edges", "program": "VASP 6.6.1, with our DFT code for the band edges and the permittivity, and pydefect 0.10.1 for the correction"}, "notes": ["Charges from +2 to −4 were calculated, in a supercell of 72 atoms whose images lie 11.7 Å apart. There, at one mean-value k-point, away from Γ, VASP relaxed 18 defect structures with PBEsol, and then, with r²SCAN, the best at each charge that the defect held. A relaxation stops, often at its first step in the second functional, once it is predicted to gain under 4 meV more in the first or 8 meV in the second, and that gain is counted. One that runs out of steps may have up to 50 meV left. The size correction (after Kumagai and Oba) uses a static permittivity of 26 to 28 by axis.", "Two or more of the vacancy's holes can bond the anions around it in many ways, and the search began from few of those. In our tests on cations' vacancies a wider one lowered some states by over 1 eV, and changed the stable charges of 25 of 38, mostly by adding a positive one low in the gap. So at the charges that hold that many holes the energy may be too high, and a stable charge or a level may be missing or wrong."], "caution": "Some of these results are doubtful; see the notes after them.", "values": {"host_band_gap_eV": 1.54, "stable_charges": [1, 0, -1, -2], "further_charges_may_be_stable": true, "transition_levels": [{"charges": "+1/0", "above_valence_band_eV": null, "below_conduction_band_eV": null}, {"charges": "0/-1", "above_valence_band_eV": 0.89, "below_conduction_band_eV": 0.65}, {"charges": "-1/-2", "above_valence_band_eV": 1.0, "below_conduction_band_eV": 0.54}], "formation_energy_with_fermi_level_at_valence_band_top_eV": {"+1": null, "0": 2.26, "-1": 3.16, "-2": 4.15, "-4": 7.34}, "formation_energy_with_fermi_level_in_mid_gap_eV": 2.26, "growth_for_these_energies": {"favours_the_defect": "most", "chemical_potentials_from_elements_at_0_K_eV": {"Ru": -1.1}, "in_equilibrium_with": ["elemental Sb", "solid RuS₂ from the Materials Project"]}, "opposite_growth": {"chemical_potentials_from_elements_at_0_K_eV": {"Ru": 0.0}, "in_equilibrium_with": ["elemental Ru"], "adds_to_formation_energy_eV": 1.1}, "unpaired_electrons": {"+1": 1, "0": null, "-1": 1, "-2": 0}, "capture_of_a_carrier": {"charge_before": -1, "captures": "hole", "zero_phonon_line_eV": 0.89, "relaxation_energy_eV": 0.13, "mean_phonon_energy_meV": 28, "huang_rhys_factor": 4.5, "classical_barrier_to_nonradiative_capture_eV": 1.18, "emission_peak_if_radiative_eV": 0.77, "emission_width_at_300_K_eV": 0.2}}, "structure": {"cell": {"a": 6.221, "b": 6.158, "c": 6.232, "beta": 111.59}, "sites": [["Ru", "4e", 0.204, 0.0124, 0.1974], ["Sb", "4e", 0.3506, 0.6287, 0.1291], ["S", "4e", 0.1471, 0.1321, 0.8204]], "relaxed_in": "r²SCAN", "starting_structure": "a calculated one from the Materials Project"}, "ground_state": {"method": "r²SCAN", "program": "our DFT code", "energy_above_hull_meV_per_atom": 0, "magnetic_order": "none"}, "repeats": [{"of": "the study of a defect", "report": ["Where the record gives no value, any figure that this repeat has for it isn't a value either.", "With r²SCAN, our DFT code recomputed the charge states that are stable or nearly so, on VASP's structures, with its own PAW files and elemental energies. The conditions of growth, the permittivity and HSE06's shift of the band edges weren't recomputed. Our DFT code's orbitals weren't examined, so VASP's runs decide which states count, and which of them move with a band edge. VASP's values are in brackets. Counting from the valence-band top, it has (+1/0) at 0.35 eV (0.34 eV); (0/−1) at 0.90 eV (0.89 eV); (−1/−2) at 0.99 eV (1.00 eV). The defect's formation energy in mid-gap is 2.26 eV (2.26 eV), and its emission peaks at 0.77 eV (0.77 eV). The band is 0.20 eV wide (0.20 eV) at 300 K, but that keeps the phonons' energy from VASP's forces. The light is that of the transition that was picked from VASP's levels, and its relaxation is 0.13 eV (0.13 eV).", "The repeat doesn't remove any doubt that the notes give."], "run_times": {"this_calculation": ["Our DFT code, r²SCAN single point, 7 runs (1 k-point): from 45 s (71 atoms, charged cell) to 2.1 min (71 atoms, spin-polarised, charged cell) on 4 vCPUs (Intel Xeon), summing to 8.1 min.", "pydefect, finite-size charge corrections, 5 runs: 2 to 3 s each on 4 vCPUs (AMD EPYC), summing to 11 s.", "Our DFT code, r²SCAN single point with band energies (12 atoms, 96 k-points, bands at 26 k-points): 31 s on 4 vCPUs (Intel Xeon).", "Together these used 35 vCPU-minutes."]}}], "notes_on_the_results": {"notes": ["Aligned by the mean electrostatic potential, HSE06's valence-band top lies 0.35 eV below r²SCAN's, and its conduction-band bottom 0.14 eV above r²SCAN's, whose gap is 1.05 eV with the supercell's settings. These values leave out spin–orbit coupling, which hardly changes the ground state's gap. Unless it is said below, a deep level stays put while those edges move, so its depth changes by that edge's shift.", "At a charge of +1 the hole has a wide orbital made of the band's own states, so that hole's energy is counted from the valence-band top, and moves with it from r²SCAN to HSE06. It isn't clear whether one of its orbitals shifts with a band edge from r²SCAN to HSE06, which leaves its donor level (between 0.85 and 1.20 eV below the conduction-band bottom) unsettled.", "At a charge of 0, its 3 nearest S (at first 2.32 to 2.39 Å away) move about 0.05 Å outwards, its 3 nearest Sb (at first 2.62 to 2.67 Å away) move about 0.05 Å inwards, and its nearest Ru (at first 2.82 Å away) moves about 0.05 Å outwards. At a charge of −1, with one unpaired electron and 33% of the atoms' spin on one Ru, its 3 nearest S (at first 2.32 to 2.39 Å away) move about 0.05 Å outwards, its 3 nearest Sb (at first 2.62 to 2.67 Å away) move about 0.05 Å inwards, and its nearest Ru (at first 2.82 Å away) moves about 0.05 Å outwards. At a charge of +1, with one unpaired electron and 39% of the atoms' spin on one Sb and two Ru, its 3 nearest S (at first 2.32 to 2.39 Å away) move about 0.05 Å outwards, its 3 nearest Sb (at first 2.62 to 2.67 Å away) move by under 0.05 Å on average, and its nearest Ru (at first 2.82 Å away) moves by under 0.05 Å on average. At a charge of −2, its 3 nearest S (at first 2.32 to 2.39 Å away) move by under 0.05 Å on average, its 3 nearest Sb (at first 2.62 to 2.67 Å away) move about 0.05 Å inwards, and its nearest Ru (at first 2.82 Å away) moves about 0.05 Å outwards.", "At a charge of −1 the defect can capture a hole from the valence-band top, which frees 0.89 eV. The atoms then move, by 1.3 amu^½ Å in mass-weighted distance, and give 0.13 eV to phonons, so the emission peaks at 0.77 eV. Of that relaxation, 0.02 eV is the correction for the cell's size, mostly for the ions' polarisation beyond it. The motion and its forces are only those within the cell. By the forces that set off that motion, the phonons' mean energy is 28 meV, and so the Huang–Rhys factor is 4.5. That makes the band 0.14 eV wide at half its height in the cold, and 0.20 eV at 300 K. The two states' parabolas cross 1.2 eV up, which is the classical barrier to capture without light. Any error in HSE06's gap passes into these energies. Stiff modes rule the phonons' mean energy, so the Huang–Rhys factor is a lower bound. In our tests in GaN, this method's emission peaks were 0.15 to 0.9 eV too low.", "The spin isn't settled, since with two unpaired electrons the charge of 0 lies only about 0.06 eV higher than with none. This method has missed carriers that trap themselves on low-spin Co in its oxides, so it may miss one on Ru here, and a level near a band edge may in truth be deeper.", "These further numbers aren't settled. States at a charge of +2 and −3 aren't counted, since a carrier is too loosely held for this method to be trusted on its energy. If they are counted, then by r²SCAN's own states, at +2, +1, 0, −1, −2, −3 and −4, (+2/+1) lies 0.14 eV above the valence-band top, and (−2/−3) lies 0.02 eV below the conduction-band bottom. A carrier in a wide orbital is counted from its band edge there, and moves with it from r²SCAN to HSE06. The energy of so spread an electron depends on the cell. At its one k-point, the perfect crystal's lowest empty level lies 0.14 eV above the conduction-band bottom. The energy of so spread a hole depends on the cell. At its one k-point, the perfect crystal's highest filled level lies 0.15 eV below the valence-band top.", "These numbers aren't settled, and are only for information. With the Fermi level at the valence-band top, the formation energy came out at 1.92 eV at a charge of +1. Counted from the valence-band top, the runs put the level (+1/0) at 0.34 eV.", "At a charge of −4, where it isn't stable, the last carriers may be the band's own, which only so small a cell holds near the defect. The charge −1 is stable by only 0.05 eV, which is within this method's error, so it may not be stable at all. Each charge's spin was chosen at a k-point that splits degenerate levels, and in PBEsol unless another came close there, so a higher one may be the true one.", "The remaining notes are on the crystal's structure and ground state.", "Without spin–orbit coupling, a narrow gap in r²SCAN of a compound of Sb, Te, Hg or Tl can be too wide as well as too narrow."], "on_the_method": {"known_error": "This sort of defect wasn't checked systematically, but donors' levels deeper than 0.1 eV were 0.4 eV from measured ones on average, and anion vacancies' 0.6 eV; formation energies were 0.5 eV off for Schottky and Frenkel pairs, nearly all in halides, and a like calculation of neutral oxygen vacancies was 0.8 eV off."}}, "run_times": {"this_property": ["Our DFT code, r²SCAN single point (12 atoms, 40 k-points): 8 s on 4 vCPUs (Intel Xeon).", "Our DFT code, HSE06 single point with band energies (12 atoms, 72 k-points, bands at 6 k-points): 2.6 min on 16 vCPUs (Intel Xeon).", "Our DFT code, r²SCAN single point with band energies (12 atoms, 96 k-points, bands at 4 k-points): 9 s on 4 vCPUs (Intel Xeon).", "Our DFT code, r²SCAN DFPT Γ-point phonons, permittivity and Born charges with their ground state (12 atoms, 5×5×5 k-mesh, further k-points of its own for the field's response): 84 s on 16 vCPUs (AMD EPYC).", "pydefect, finite-size charge corrections, 23 runs: 2 to 3 s each on 4 vCPUs, summing to 56 s.", "Its runs, timed or not, include those on the perfect crystal, and any on an element, but not those behind its hull of competing phases."]}}